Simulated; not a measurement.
{"formula": "Pt(HF2)F4", "space_group": "C2/m", "property": "magnetic ordering temperature, exchange couplings and magnons", "method": {"name": "r²SCAN+rVV10 fit to collinear orders' energies, with a classical Monte Carlo", "program": "The DFT code and UppASD 6.0.2", "known_error": "On insulators in our tests, it came within a quarter of the measured ordering temperature for 8 of 17, and was mostly too high."}, "notes": ["The couplings are from the energies of collinear orders, with the relaxed crystal held. 20 runs were made, in cells of up to 32 atoms. The k-meshes have 56 to 108 points.", "The magnons are from linear spin-wave theory without anisotropy.", "The Curie–Weiss temperature is much rougher than an ordering temperature, and can have the wrong sign where couplings compete.", "A coupling's neighbours are the number of such pairs that an atom of its first site has, on average.", "With the same couplings, quantum spins S would have mean-field and Curie–Weiss temperatures (S + 1)/S times as large as these classical ones.", "The values leave out spin–orbit coupling.", "The remaining notes are on the crystal's structure and ground state.", "Without a U, the gap in r²SCAN+rVV10 of a compound with moments on an open d shell can be several times too narrow.", "With spin–orbit coupling a gap in r²SCAN+rVV10 is usually too narrow, so it needn't be nearer the real one than the gap without.", "The magnetic orders were compared without spin–orbit coupling, which is strong on Pt, and can change which is lowest.", "r²SCAN+rVV10 can choose the wrong magnetic order, or give one to a crystal that really has none."], "values": {"neel_temperature_K": 24, "mean_field_temperature_K": 40, "curie_weiss_temperature_K": -19, "model_keeps_the_order": true, "magnon_bandwidth_meV": 26, "fastest_magnon_speed_km_per_s": 12, "slowest_magnon_speed_km_per_s": 3.1, "mean_spins_with_what_they_induce_μB": {"Pt": 1.0}, "chief_couplings": [{"pair": "Pt–Pt", "distance_Å": 4.83, "neighbours": 4, "spins": "parallel", "J_meV": 0.67}, {"pair": "Pt–Pt", "distance_Å": 4.98, "neighbours": 2, "spins": "parallel", "J_meV": 0.02}, {"pair": "Pt–Pt", "distance_Å": 5.32, "neighbours": 2, "spins": "opposed", "J_meV": -3.71}, {"pair": "Pt–Pt", "distance_Å": 6.23, "neighbours": 4, "spins": "opposed", "J_meV": -0.03}]}, "structure": {"cell": {"a": 4.976, "b": 8.273, "c": 5.249, "beta": 117.4}, "sites": [["Pt", "2a", 0, 0, 0], ["H", "2c", 0, 0, 0.5], ["F", "4i", 0.1777, 0, 0.7364], ["F", "8j", 0.229, 0.3412, 0.7686]], "relaxed_in": "r²SCAN+rVV10", "starting_structure": "a calculated one from the Alexandria database"}, "ground_state": {"method": "r²SCAN+rVV10", "program": "dft", "energy_above_hull_meV_per_atom": 4, "magnetic_order": "antiferromagnetic"}, "notes_on_the_results": {"notes": ["They are fitted to E = −Σ J e·e over pairs of unit vectors, so a positive J favours parallel spins. There are 7 couplings, out to 8.0 Å, which take in those of longer bonds. Of the couplings, 3 are too small to tell from none, and taken as none. The fit misses the energies by 0.02 meV per spin, where those energies span 10 meV per spin.", "All of one atom's couplings add up to: Pt +10.3 meV. In such a sum each counts as positive where it favours this order. In the model, parallel spins lie 7.5 meV per spin above this order, with the structure held.", "In the model this order is stable against every small turn, so no spiral, canting or other order lies lower."]}, "run_times": {"this_property": ["r²SCAN+rVV10 single point, 20 runs (spin-polarised): from 7 s (16 atoms, 108 k-points) to 36 s (32 atoms, 60 k-points) on 16 vCPUs (Intel Xeon), summing to 5.9 min.", "UppASD, classical Heisenberg Monte Carlo temperature scan with the model's ground state and spin waves (2 spins and 12 couplings per cell, supercells of some thousands of spins): 23 s on 16 vCPUs (AMD EPYC).", "Together these used 1.7 vCPU-hours."]}}